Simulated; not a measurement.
{"formula": "Ag2RhV2Se6", "space_group": "P-1", "property": "orbital make-up of the electronic states", "method": {"name": "r²SCAN, with Löwdin's projections of the states", "program": "our DFT code", "known_error": "In our tests on 61 crystals, our DFT code and VASP agreed within 0.05 eV on a centre and 1 point on a share nine times in ten, but another choice of orbitals often changes a share by 10 to 60% of itself, and typically moves a centre by 0.1 eV, or by 0.3 for an early metal's d and 0.7 for a metal's p."}, "notes": ["Our DFT code projects the states on free atoms' orbitals, made orthogonal by Löwdin's method, and our own script averages over energy, so counts and shares are approximate.", "A shell's centre is the mean energy of the middle 80% of its filled states, over all its element's atoms, and its marks are the means around their 10% and 90% points. Its count includes its share of the bonds, so a formally empty shell has one too.", "Energies are from the valence-band top, and states are counted down to −12 eV, or −17 for V 3d and Se 4p. A shell may have gaps between its marks, so its centre is a mean and needn't be a level. Weight in a distant band can pull a mark far out, and the centre too.", "The shares of the highest filled and the lowest empty state are means over any states that are degenerate with them. Those within 0.3 eV can differ, since a flatter band nearby can outweigh that state.", "The rest of the states lies in shells that aren't named, such as most elements' outer s, or in no orbital, as between the atoms. Most metals' empty p shells aren't projected on, so their neighbours' counts and shares take in part of that weight.", "These states are calculated without spin–orbit coupling, which would split Se 4p.", "The remaining notes are on the crystal's structure and ground state.", "r²SCAN can choose the wrong magnetic order, or give one to a crystal that really has none."], "caution": "The crystal's structure or ground state is in some doubt; see the notes after the results.", "structure": {"cell": {"a": 6.036, "b": 6.133, "c": 7.757, "alpha": 78.2, "beta": 89.16, "gamma": 63.55}, "sites": [["Ag", "2i", 0.2904, 0.8595, 0.5075], ["Rh", "1a", 0, 0, 0], ["V", "2i", 0.2785, 0.3333, 0.9958], ["Se", "2i", 0.0457, 0.5994, 0.2114], ["Se", "2i", 0.3158, 0.7226, 0.8336], ["Se", "2i", 0.369, 0.9281, 0.189]], "relaxed_in": "r²SCAN", "starting_structure": "a calculated one from the Alexandria database"}, "values": {"filled_shells": {"Ag 4d": {"electrons_per_atom": 9.8, "centre_eV": -3.95, "lower_mark_eV": -5.1, "upper_mark_eV": -2.9}, "Rh 4d": {"electrons_per_atom": 7.9, "centre_eV": -2.86, "lower_mark_eV": -5.0, "upper_mark_eV": -1.1}, "V 3d": {"electrons_per_atom": 3.7, "centre_eV": -1.98, "lower_mark_eV": -5.2, "upper_mark_eV": -0.4}, "Se 4p": {"electrons_per_atom": 4.5, "centre_eV": -3.27, "lower_mark_eV": -5.5, "upper_mark_eV": -1.2}}, "shares_within_0.3_eV_of_the_valence_band_top_percent": {"V 3d": 55, "Se 4p": 38, "Rh 4d": 3, "Ag 4d": 1, "the rest": 3}, "shares_within_0.3_eV_of_the_conduction_band_bottom_percent": {"V 3d": 60, "Se 4p": 18, "Rh 4d": 13, "Ag 4d": 1, "the rest": 8}, "shares_of_the_highest_filled_state_percent": {"Se 4p": 79, "V 3d": 17, "Ag 4d": 2, "the rest": 2}, "shares_of_the_lowest_empty_state_percent": {"V 3d": 67, "Rh 4d": 18, "Se 4p": 11, "the rest": 4}, "other_spins_edge_below_the_valence_band_top_eV": 0.16, "other_spins_edge_above_the_conduction_band_bottom_eV": 0.53, "top_and_bottom_have_opposite_spins": true}, "ground_state": {"method": "r²SCAN", "program": "our DFT code", "energy_above_hull_meV_per_atom": 41, "magnetic_order": "ferromagnetic"}, "notes_on_the_results": {"notes": ["The remaining notes are on the crystal's structure and ground state.", "The crystal's relaxation began in space group C2/m with 11 atoms in the primitive cell, and didn't keep that symmetry.", "Without a U, the gap in r²SCAN of a compound with moments on an open d shell can be several times too narrow."]}, "run_times": {"this_property": ["Our DFT code, r²SCAN single point with density of states (22 atoms, 80 k-points, 378-point k-mesh for the density of states, spin-polarised): 22 min on 16 vCPUs (Intel Xeon)."]}}